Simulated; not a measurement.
{"formula": "ScGaAl", "space_group": "Immm", "property": "relaxed structure and formation energy", "method": {"name": "r²SCAN", "program": "dft", "known_error": "On alloys and other crystals with few anions or none in our tests, it missed measured formation enthalpies by 0.05 eV per atom and volumes by 1.5% on average. Its competing phases and elements may have used any of our builds. Put on one zero, their energies agreed within 0.13 meV per atom in nine of ten, but about one magnetic run in fifty ended in another state."}, "notes": ["A learned potential took the relaxation's first steps, and DFT finished it. No distortion of lower symmetry was looked for, except any that an order of spins or orbitals brings, so the crystal may be unstable against one.", "The hull is built from a list of measured and predicted phases of these elements, in the same method. Most of those were relaxed by a learned potential and then loosely by DFT, which in a few left the potential's cell as it was.", "In our tests the cohesive energies of 22 transition metals missed by 0.4 eV per atom on average, and a compound carries its elements' errors in proportion.", "The states at the Fermi level are averaged over about 0.1 eV.", "The formation energy is relative to hcp Sc (ferromagnetic in r²SCAN, unlike the real metal; the moments lower that metal by about 40 meV per Sc atom), α-Ga and fcc Al."], "structure": {"cell": {"a": 4.346, "b": 6.464, "c": 7.581}, "sites": [["Sc", "4g", 0, 0.2518, 0], ["Ga", "4i", 0, 0, 0.334], ["Al", "4j", 0.5, 0, 0.1678]], "relaxed_in": "r²SCAN", "before_relaxation": {"source": "a calculated one from the Alexandria database", "space_group": "Immm", "cell": {"a": 4.399, "b": 6.423, "c": 7.644}, "sites": [["Sc", "4g", 0, 0.2517, 0], ["Ga", "4i", 0, 0, 0.3332], ["Al", "4j", 0.5, 0, 0.1677]]}}, "values": {"formation_energy_eV_per_atom": -0.567, "energy_above_hull_meV_per_atom": 26, "cohesive_energy_eV_per_atom": 4.05, "band_gap_eV": 0.0, "states_at_fermi_level_per_eV_per_atom": 0.36, "unenhanced_sommerfeld_coefficient_mJ_per_K2_per_mol_of_atoms": 0.84, "density_g_per_cm3": 4.42, "volume_Å3_per_atom": 17.75, "magnetic_order": "none", "dimensions_of_bonding": 3, "is_polar": false, "nearest_neighbours_Å": {"Ga–Al": 2.51, "Sc–Ga": 2.98}, "neighbours": {"Sc": "6 Ga (4 at 2.98 and 2 at 3.01 Å), 6 Al (2 at 2.99 and 4 at 3.00 Å) and 2 Sc at 3.21 and 3.25 Å", "Ga": "4 Al (2 at 2.51 and 2 at 3.23 Å), 1 Ga at 2.52 Å and 6 Sc (4 at 2.98 and 2 at 3.01 Å)", "Al": "4 Ga (2 at 2.51 and 2 at 3.23 Å), 1 Al at 2.54 Å and 6 Sc (2 at 2.99 and 4 at 3.00 Å)"}, "lowest_mixture_of_other_formulas": [{"formula": "Sc2Ga2Al", "space_group": "P4/mbm", "share_of_atoms": 0.417, "formation_energy_eV_per_atom": -0.663, "structure_is_from": "Alexandria"}, {"formula": "ScAl3", "space_group": "Pm-3m", "share_of_atoms": 0.333, "formation_energy_eV_per_atom": -0.481, "structure_is_from": "the Materials Project"}, {"formula": "ScGa2", "space_group": "Imma", "share_of_atoms": 0.25, "formation_energy_eV_per_atom": -0.624, "structure_is_from": "the Materials Project"}], "energy_above_that_mixture_meV_per_atom": 26}, "notes_on_the_results": {"notes": ["Another structure of this formula, one from Alexandria in space group Pnma, lies 22 meV per atom below the crystal. That structure has a formation energy of −0.589 eV per atom and 18.0 Å³ per atom, and is listed with 12 atoms in its primitive cell. On its own mesh of k-points, that structure's gap is zero in r²SCAN.", "No lower state came from starting with parallel spins."]}, "run_times": {"relaxation_and_ground_state": ["The learned potential PET-MAD, first guess at the structure, which DFT may not use (6 atoms): 8 s on 4 vCPUs (Intel Xeon).", "r²SCAN single point, 5 runs (6 atoms): from 7 s (288 k-points, light settings) to 14 s (864 k-points) on 4 vCPUs (Intel Xeon), summing to 57 s.", "r²SCAN relaxation (6 atoms, 360 k-points, 6 steps): 24 s on 4 vCPUs (Intel Xeon).", "r²SCAN relaxation (6 atoms, 864 k-points, 5 steps): 20 s on 16 vCPUs (Intel Xeon).", "r²SCAN single point with band energies (6 atoms, 500 k-points, bands at 348 k-points): 4 s on 16 vCPUs (Intel Xeon).", "Together these used 12 vCPU-minutes."]}}